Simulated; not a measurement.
{"formula": "Ni2ZrTe3", "space_group": "P2_1/m", "property": "one free layer's structure and bands, and the energy to peel it off the crystal", "method": {"name": "r²SCAN+rVV10", "program": "dft", "known_error": "Layers with moments or a Hubbard U are all but untested against measurement, and in our tests of r²SCAN+rVV10 on others its exfoliation energies lay within the wide scatter of measurements for three crystals and 35% under the one measurement for a fourth, and of gapless layers only graphene has been compared, whose work function it put 0.3 eV too low."}, "notes": ["The layer's values leave out spin–orbit coupling.", "The free layer keeps the order of spins that it has within the crystal, and no other was tried.", "r²SCAN can give a metal moments that the real one lacks, so the layer's may be false, and so may the bands that it has with them.", "The shortest contact between the crystal's layers is Te–Te.", "The layer was relaxed with about 14 Å of vacuum between its images, keeping its symmetry, and wasn't tested for distortions or unstable vibrations. Its cell is converged to about 0.3% by its stress, with any steps made between relaxations in fixed cells.", "The space group and the ground state are the bulk crystal's, as are the sizes of the errors in the later notes, though their warnings about the method hold for the layer too."], "caution": "The crystal's structure or ground state is in some doubt; see the notes after the results.", "values": {"exfoliation_energy_meV_per_Å2": 22.2, "exfoliation_energy_meV_per_atom": 79, "layer_band_gap_eV": 0.0, "layer_states_at_fermi_level_per_eV_per_atom": 0.45, "layer_work_function_eV": 4.91, "layer_magnetic_order": "ferromagnetic", "layer_net_moment_μB_per_formula_unit": 1.14, "layer_thickness_between_outermost_nuclei_Å": 3.82, "layer_strain_when_freed_percent": {"least": -0.7, "greatest": -0.3}, "layer_spacing_in_the_crystal_Å": 6.68, "shortest_contact_between_layers_Å": 3.84}, "structure": {"free_layer": {"layer_group_in_its_standard_setting": "p2_1/m11", "cell": {"a": 3.883, "b": 10.965, "gamma": 90.0}, "columns": ["element", "x", "y", "height_Å", "moment_within_its_sphere_μB"], "atoms": [["Ni", 0.75, 0.9614, -0.713, 0.24], ["Ni", 0.25, 0.4196, -0.044, 0.66], ["Ni", 0.75, 0.5804, 0.044, 0.66], ["Ni", 0.25, 0.0386, 0.713, 0.24], ["Zr", 0.75, 0.1997, -0.14, 0.01], ["Zr", 0.25, 0.8003, 0.14, 0.01], ["Te", 0.25, 0.0636, -1.912, 0.02], ["Te", 0.75, 0.7451, -1.842, 0.03], ["Te", 0.75, 0.4133, -1.716, 0.06], ["Te", 0.25, 0.5867, 1.716, 0.06], ["Te", 0.25, 0.2549, 1.842, 0.03], ["Te", 0.75, 0.9364, 1.912, 0.02]], "relaxed_in": "r²SCAN+rVV10"}, "bulk_crystal": {"cell": {"a": 7.423, "b": 3.895, "c": 10.276, "beta": 104.68}, "sites": [["Ni", "2e", 0.0408, 0.25, 0.4294], ["Ni", "2e", 0.5882, 0.25, 0.0892], ["Zr", "2e", 0.2086, 0.25, 0.6973], ["Te", "2e", 0.5873, 0.25, 0.845], ["Te", "2e", 0.7359, 0.25, 0.5135], ["Te", "2e", 0.9506, 0.25, 0.1648]], "relaxed_in": "r²SCAN+rVV10", "starting_structure": "a calculated one, made by putting other elements into a structure from the Materials Project or the Crystallography Open Database and relaxing it with the learned potential PET-OMat"}}, "ground_state": {"method": "r²SCAN+rVV10", "program": "dft", "energy_above_hull_meV_per_atom": 22, "magnetic_order": "ferromagnetic", "kind_of_order_is_decided_in_this_method": false}, "notes_on_the_results": {"notes": ["The remaining notes are on the crystal's structure and ground state.", "The magnetic order is undecided, since the lowest states are too close to rank with confidence. DFT often gives a metal weak moments that the real one lacks, so this one's may not be real."]}, "run_times": {"this_property": ["r²SCAN+rVV10 single point, 12 runs (12 atoms, spin-polarised): from 19 s (70 k-points, cell with vacuum) to 2.6 min (700 k-points) on 16 vCPUs, summing to 13 min.", "r²SCAN+rVV10 relaxation in a fixed cell, 4 runs (12 atoms, 70 k-points, spin-polarised, cell with vacuum): from 31 s (6 steps) to 40 s (5 steps) on 16 vCPUs, summing to 2.2 min.", "r²SCAN+rVV10 single point with band energies (12 atoms, 70 k-points, bands at 103 k-points, spin-polarised, cell with vacuum): 55 s on 16 vCPUs (AMD EPYC).", "Together these used 4.4 vCPU-hours."]}}